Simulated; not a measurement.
{"step": "Cu(cod)* → Cu(cyclo[CH2CH2CHCHCH2CHCHCH])* + H*", "abbreviations": {"cod": "1,5-cyclooctadiene, C8H12"}, "face": "θ-CuAl₂(001)", "about": "Part of a network of reactions for the thermal atomic layer deposition of CuAl2 on itself. The slab was cut from the crystal at rev-vdW-DF2's lattice (a = 6.044, c = 4.870 Å), and is 7.1 Å thick, with its lowest 55% of atoms held and Al outermost. In rev-vdW-DF2 it had the lowest surface energy of 29 endings of 9 low-index faces that aren't polar, each in its smallest cell, at chemical potentials midway between those of the film's equilibria with its two neighbouring solids. In rev-vdW-DF2's tests of this slab with Cl, CO and an adatom, a finer k-mesh than the energies' moved an energy of adsorption by up to 0.07 eV (5.8%), a wider cell (where the site was the same) by 0.02 eV (1.8%), and more held layers by 0.10 eV (8.0%), where the percentages are of those energies' mean size. The film is taken to be this form of the crystal, though it may grow in another, or be amorphous.", "method": "Plane-wave PAW DFT in our DFT code. rev-vdW-DF2 made the structures and vibrations, from starts that learned potentials proposed, and r²SCAN+rVV10, optB88-vdW and RPBE are single points on those structures. optB88-vdW is close kin to rev-vdW-DF2, so their agreement shows little, and RPBE has no dispersion, so it binds large fragments too weakly. A star marks what is adsorbed. Each fragment is alone in its cell on a clean face, where a film that grows is crowded and rough. Energies are electronic, with no zero-point energy unless they say so. The slab is Al64Cu24, with its lowest 48 atoms held, in a cell of 1.46 nm² by 25 Å, with a dipole correction. Its k-mesh is 3×3 for structures and 3×3 for energies, which are extrapolated from a Gaussian smearing of 0.2 eV. Each energy had a search for lower electronic states. rev-vdW-DF2's also tested for a magnet, and the other methods have spin only where it found one. Wavenumbers are with the slab held still, so by the reduced mass the stretch of a bond to one of its atoms is too low, by up to about half where that atom is much the lighter. Reactants and products are each at their lowest found, and apart, from runs that aren't among those timed here. Atoms count as bonded within 1.22 times the sum of their covalent radii plus 0.1 Å, and hollows of different stacking aren't told apart.", "search": "The learned potential PET-MAD began 18 scans and 40 guesses with the bonds half made, and refined the lowest, which it also tried at 24 other places. Another learned potential climbed from 32 copies of the lowest tops. DFT tried 4 of the lowest paths, and a lower one may exist. Moves between sites and conformers are taken to be faster than the step. One calculator jumped between all these structures, which is the likely cause of any warning on its trajectory's energy.", "known_errors": ["Against 15 barriers of small molecules on Ru, Rh, Ir and NiAl, derived from measurements (three are those of functionals that match molecular beams, one of them RPBE), the mean absolute error was 0.41 eV (46% of the mean size) in rev-vdW-DF2, 0.50 (55%) in r²SCAN+rVV10, 0.35 (39%) in optB88-vdW and 0.16 (18%) in RPBE. On average rev-vdW-DF2 put the 7 from the gas 0.56 eV (77%) too low, the 5 splittings on the surface 0.29 eV (31%) too low and the 3 recombinations 0.28 eV (22%) too high. In rev-vdW-DF2, 29 differences between them of over 0.2 eV (0.87 on average) were 58% off, and 86% had the right sign. So rev-vdW-DF2 missed our pass mark (0.2 eV and 25%, with differences under 50% off and 85% right in sign). RPBE met it. Trends between faces are barely tested. No measured case had a halogen, a precursor or a large ligand, or was on Mo or a silicide.", "In all 26 whole reactions that were checked against tabulated enthalpies (of metal halides, carbonyls and RuO₄), all four methods put the way from the gaseous precursor to the film too far uphill, by a mean 1.6 to 1.9 eV a molecule (47% to 57% of the mean size). Their spread doesn't show this error, and how it's shared among the steps is unknown.", "A random 162 steps were searched again on PET-MAD alone, about three times as hard and from another seed. In rev-vdW-DF2 its top was over 0.1 eV lower (about 14% of a typical barrier) in 24, and that much higher in 11. Only 10 of the lower ones were converged saddles that lead to the products, and those were at most 0.5 eV lower.", "As a test of the program alone, VASP made r²SCAN+rVV10 single points on the same structures for 1099 steps of smaller fragments without spin. Its barriers differed from our DFT code's by a mean 0.004 eV (0.6% of their mean size), and by at most 0.03."], "outcome": "The top is a saddle that was converged on DFT's forces, with a negative curvature along its mode. DFT relaxations from its two sides gave the structures before and after it. Those could stop at 0.05 eV/Å, so either may be a shelf and no true minimum.", "top_above_the_reactants_eV": {"rev-vdW-DF2": 1.26, "r²SCAN+rVV10": 1.54, "optB88-vdW": 1.27, "RPBE": 1.15, "range": "0.39 eV, 30% of their mean size (0.28 eV without RPBE)"}, "reaction_energy_eV": {"rev-vdW-DF2": 0.14, "r²SCAN+rVV10": 0.26, "optB88-vdW": 0.06, "RPBE": 0.19, "range": "0.20 eV, 123% of their mean size (0.20 eV without RPBE)", "signs": "agree"}, "rates": {"about": "By transition-state theory, at kT/h over the highest in free energy of the top and the two sides, with no tunnelling, diffusion or count of equivalent paths. Where two fragments meet, a constant is per site, and is to be multiplied by both coverages. The adsorbate's atoms vibrate harmonically on a rigid slab, with imaginary modes and those under 50 cm⁻¹ raised to that, which understates the entropy of what is loosely bound.", "°C": [200, 300, 400], "forward": {"rev-vdW-DF2_zero_point_change_to_the_top_eV": -0.16, "rev-vdW-DF2_prefactor_over_the_top_at_300_°C_per_s": "4.1e+13", "log10_rate_constant_per_s": {"rev-vdW-DF2": [1.8, 3.9, 5.4], "r²SCAN+rVV10": [-1.2, 1.5, 3.4], "optB88-vdW": [1.7, 3.9, 5.4], "RPBE": [3.0, 4.9, 6.3], "range": [4.2, 3.4, 2.9], "range_without_RPBE": [3.0, 2.4, 2.0]}}, "backward": {"rev-vdW-DF2_zero_point_change_to_the_top_eV": -0.01, "rev-vdW-DF2_prefactor_over_the_top_at_300_°C_per_s": "6.7e+13", "log10_rate_constant_per_s": {"rev-vdW-DF2": [1.9, 4.0, 5.5], "r²SCAN+rVV10": [0.2, 2.7, 4.4], "optB88-vdW": [0.9, 3.3, 4.9], "RPBE": [3.6, 5.4, 6.7], "range": [3.4, 2.7, 2.3], "range_without_RPBE": [1.7, 1.3, 1.1]}}}, "in_rev-vdW-DF2": {"apart": {"Cu(cod)*": "Cu to 4 Al and 1 Cu; C to 1 Al (×2)", "Cu(cyclo[CH2CH2CHCHCH2CHCHCH])*": "Cu to 4 Al and 1 Cu; C to 1 Al (×3)", "H*": "H to 1 Al"}, "along_the_path": {"before": {"eV_against_the_top_on_the_structures_mesh": -0.93, "parting_C6–H7_Å": 1.11, "bonded": "Cu to 4 Al and 1 Cu"}, "top": {"eV_against_the_top_on_the_structures_mesh": 0.0, "parting_C6–H7_Å": 1.54, "bonded": "Cu to 4 Al and 1 Cu; C to 1 Al; H to 1 Al"}, "after": {"eV_against_the_top_on_the_structures_mesh": -0.57, "parting_C6–H7_Å": 2.78, "bonded": "Cu to 4 Al and 1 Cu; C to 1 Al; H to 1 Al"}}, "at_the_top": {"bonds_to_the_slab_Å": {"Cu1–Cu(s)": [2.39], "Cu1–Al(s)": [2.53, 2.54, 2.61, 2.65], "C2–Al(s)": [2.19], "H7–Al(s)": [1.87]}, "own_bonds_Å": {"C2–C4": 1.44, "C4–C6": 1.4, "C6–C9": 1.53, "Cu1–C12": 2.12, "C9–C12": 1.52, "Cu1–C14": 2.18, "C12–C14": 1.39, "C14–C16": 1.5, "C2–C19": 1.54, "C16–C19": 1.53}, "bader_charge_e": -1.38, "bader_charges_e": {"Cu1": -0.45, "C2": -0.46, "C4": -0.05, "C6": -0.06, "C9": 0.06, "C12": -0.1, "C14": -0.12, "C16": 0.04, "C19": 0.06}, "work_function_eV": {"clean": 4.06, "with_it": 3.6}, "d_band_centre_of_the_bonded_atoms_when_clean_eV": -3.8, "largest_move_of_a_slab_atom_Å": 0.71, "wavenumbers_cm-1": "1024i 59 66 77 110 127 140 171 201 212 235 267 285 316 344 416 494 538 606 661 684 727 762 793 823 839 856 902 931 951 977 994 1024 1040 1071 1134 1175 1191 1203 1220 1253 1297 1311 1324 1347 1371 1382 1397 1420 1445 1500 1516 2881 2897 2924 2933 2941 2963 2983 2997 3005 3028 3033", "structure_Å": "Cu1 0.00 0.00 1.35; C2 1.95 -2.38 2.69; H3 2.56 -3.27 2.49; C4 2.79 -1.25 2.99; H5 3.84 -1.34 2.67; C6 2.40 0.03 3.37; H7 1.84 0.54 2.04; H8 3.22 0.74 3.54; C9 1.13 0.37 4.16; H10 1.08 -0.24 5.08; H11 1.24 1.41 4.49; C12 -0.21 0.29 3.44; H13 -0.78 1.22 3.42; C14 -0.94 -0.85 3.13; H15 -2.00 -0.68 2.90; C16 -0.63 -2.30 3.41; H17 -1.04 -2.90 2.58; H18 -1.23 -2.58 4.29; C19 0.82 -2.74 3.68; H20 0.78 -3.85 3.73; H21 1.12 -2.42 4.69; Cu(s) 0.10 -0.20 -1.03; Al(s) -1.95 -1.13 0.04; Al(s) -0.89 1.98 0.04; Al(s) 1.35 -2.16 0.60; Al(s) 2.07 0.91 0.21"}}, "run_times": ["a search for a fragment's poses with the learned potential PET-MAD (109 atoms): 721 s on 16 vCPUs (AMD EPYC).", "a search for a step's saddles with the learned potential PET-MAD (109 atoms): 1,018 s on 16 vCPUs (Intel Xeon).", "rev-vdW-DF2 search for a saddle and its ends in our DFT code, with the learned potential PET-MAD choosing the steps, 2 runs (109 atoms): 851 to 3,102 s each on 32 vCPUs (AMD EPYC, Intel Xeon).", "rev-vdW-DF2 relaxation of a slab in our DFT code (88 atoms): 45 s on 16 vCPUs (AMD EPYC).", "rev-vdW-DF2 single point on a slab in our DFT code, with a search for lower electronic states, 3 runs (88 to 109 atoms): 29 to 243 s each on 16 vCPUs (AMD EPYC).", "r²SCAN+rVV10 single point on a slab in our DFT code, with a search for lower electronic states, 2 runs (88 to 109 atoms): 112 to 254 s each on 16 vCPUs (AMD EPYC, Intel Xeon).", "optB88-vdW single point on a slab in our DFT code, with a search for lower electronic states, 2 runs (88 to 109 atoms): 32 to 127 s each on 16 vCPUs (AMD EPYC, Intel Xeon).", "RPBE single point on a slab in our DFT code, with a search for lower electronic states, 2 runs (88 to 109 atoms): 34 to 39 s each on 16 vCPUs (AMD EPYC).", "searches for saddles and their ends with a learned potential, and not DFT (109 atoms): 28 s on one shared H100.", "rev-vdW-DF2 force constants of an adsorbate by finite differences in our DFT code, 4 runs (109 atoms): 1,034 to 2,475 s each on 16 vCPUs (AMD EPYC, Intel Xeon)."]}